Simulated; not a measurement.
{"formula": "Rh(SH)S", "space_group": "R3m", "property": "band gap", "method": {"name": "HSE06, without phonons or spin–orbit coupling, but for the values that name the coupling", "program": "dft", "known_error": "In our tests on 13 compounds of Ru, Rh or Os without moments, to which it gave under 2.3 eV, HSE06's gap was always wider than the measured one, by 0.35 eV on average."}, "notes": ["HSE06's band edges were sought on its k-mesh, at points where the ground state's bands lie at or near their edges, and where its own levels pointed to a narrower gap. So a place that symmetry doesn't fix is usually taken from those bands, and is only rough.", "Coordinates of k are in the reciprocal axes of the conventional cell."], "values": {"band_gap_eV": 2.22, "gap_type": "indirect", "valence_top_at": "near k = (0, 0.15, 1.31)", "conduction_bottom_at": "near k = (0, 0.28, 0.9)", "least_direct_gap_eV": 2.43, "least_direct_gap_at": "near k = (0, 0.24, 0.95)", "band_gap_with_spin_orbit_eV": 2.21}, "structure": {"cell": {"a": 3.575, "c": 17.444}, "sites": [["Rh", "3a", 0, 0, 0], ["H", "3a", 0, 0, 0.4769], ["S", "3a", 0, 0, 0.3964], ["S", "3a", 0, 0, 0.597]], "relaxed_in": "r²SCAN+rVV10", "starting_structure": "a calculated one from the Alexandria database"}, "ground_state": {"method": "r²SCAN+rVV10", "program": "dft", "energy_above_hull_meV_per_atom": 56, "band_gap_eV": 1.25, "magnetic_order": "none"}, "notes_on_the_results": {"notes": ["The gap with spin–orbit coupling is HSE06's, less the 0.01 eV that the coupling takes from the gap in r²SCAN on this structure."]}, "run_times": {"this_property": ["HSE06 single point with band energies (4 atoms, 256 k-points, bands at 5 k-points): 26 s on 16 vCPUs (Intel Xeon).", "r²SCAN single point, 2 runs (4 atoms): 5 s (196 k-points) and 10 s (784 k-points) on 4 vCPUs (Intel Xeon).", "r²SCAN single point with band energies, 3 runs (4 atoms, 196 k-points): from 6 s (bands at 11 k-points) to 9 s (bands at 100 k-points) on 4 vCPUs (Intel Xeon), summing to 23 s.", "r²SCAN+SOC single point with band energies (4 atoms, 196 k-points, with a search for the band edges over many further k-points): 18 s on 4 vCPUs (Intel Xeon).", "Together these used 11 vCPU-minutes.", "Of these, the runs added for a study of the band edges with spin–orbit coupling (methods run: r²SCAN, r²SCAN+SOC) used 3.7 vCPU-minutes.", "A calculation may also rest on runs that weren't added for it."]}}